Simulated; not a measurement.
{"material": "Pm-3m Ni₃Si(111) on Pm-3m SmRh(111)", "family": "joints between two conductors", "design": {"substrate": "SmRh", "film": "Ni3Si", "fit": 1}, "method": "One abrupt interface between two stoichiometric slabs in vacuum, at 0 K, with the film strained to the substrate. Indices are on the axes of each space group's standard setting. Each crystal was relaxed beforehand in r²SCAN+rVV10 in VASP. The learned potential PET-MAD ranked its faces and endings, and with D3 chose the arrangement, and but for magnetic metals and some other magnets set the film's thinning and inner displacements and each slab's far face, which DFT holds as they are. r²SCAN+rVV10 in our DFT code (PAW, 480 eV, dipole correction) relaxed up to 6 Å on each side of the interface, and the same atoms of each slab alone, for up to three pairs of endings. The values are those of the pair with the highest work of separation less the cost of its two cuts, which is the potential's less what the bare slabs gain in DFT.", "check_against_measurements": {"summary": "The works were compared with published values for 30 pairs. The 6 pairs of solid elements, whose values rest on estimated surface energies, were 0.27 J/m² off (root mean square), but the 24 of a metal on a carbide, nitride or boride, mostly measured as liquid drops and then raised by 28% (the median by which the solid metals' calculated surface energies exceed their liquids' measured surface tensions), were 1.3 J/m² too high on average, and their differences hardly beat predicting none (1.15 against 1.26 J/m²). The work functions of 41 faces, nearly all of elements, were 0.31 eV off, and 0.11 eV too low on average. Works between other compounds, and the distance, are unchecked. About a fifth of the library was added after this comparison: most of its magnets, ordered alloys and semimetals, every crystal of over 24 atoms, and those with Pr, Nd or a noble gas.", "properties": {"work of separation": {"bar": "missed, with an error in a change of 1.18 J/m², against a bar of 0.45 and 1.44 for predicting no change", "least_change_taken_as_resolved": "1.45 J/m²"}, "contact potential": {"bar": "missed, with an error in a change of 0.41 eV, against a bar of 0.30 and 0.82 for predicting no change", "least_change_taken_as_resolved": "0.45 eV"}}}, "known_limit": "Where our DFT code holds a lanthanide's 4f shell in the core, it uses pslibrary's PAW files with an added f projector. That projector was set by agreement with VASP, so a repeat in VASP isn't wholly independent.", "warnings": ["The 4f electrons of Sm are held in the core, as for a trivalent atom, by pslibrary's PAW files with an added f projector that was set by agreement with VASP.", "Nothing tests how far the two crystals would react in time, or whether this interface could be grown. Other faces, endings or oxygen contents can give very different values."], "substrate": {"formula": "SmRh", "space_group": "Pm-3m", "lattice_lengths_A": [3.468, 3.468, 3.468], "face": "(111)", "cells_in_the_ending": 1, "outer_planes_before_relaxing": "Rh, Sm at 1.0 Å, Rh at 2.0 Å", "on_the_relaxed_bare_face": "each element's outermost atom lies at a depth of 0.0 Å for Rh and 0.3 Å for Sm", "bare_work_function_eV": 3.8}, "film": {"formula": "Ni3Si", "space_group": "Pm-3m", "lattice_lengths_A": [3.458, 3.458, 3.458], "face": "(111)", "cells_in_the_ending": 1, "outer_planes_before_relaxing": "Ni₃Si, Ni₃Si at 2.0 Å", "on_the_relaxed_bare_face": "each element's outermost atom lies at a depth of 0.0 Å for Si and 0.0 Å for Ni", "note": "The lattice lengths are the unstrained crystal's, and the bare levels the strained film's.", "bare_work_function_eV": 5.16}, "fit": "1 cell of Ni₃Si(111) on 1 of SmRh(111), with [1-10] along [10-1], in 20.8 Å² and 36 atoms; the film is strained by +0.3% and +0.3% in the plane and +0.0% along its normal", "values": {"work_of_separation_J_per_m2": 3.48, "shortest_distance_across_A": 2.33, "contact_potential_eV": 1.36}, "standard_errors": {}, "definitions": {"work_of_separation_J_per_m2": "The energy to part the interface into two relaxed slabs, with the film still strained.", "shortest_distance_across_A": "The shortest distance between an atom of the substrate and one of the film.", "contact_potential_eV": "The film's work function less the substrate's, on the bare faces that join."}, "search": ["the learned potential PET-MAD, with D3's dispersion, relaxed 32 placings of 2 pairs of endings, and has a work of separation of 3.81 J/m² for this one", "SmRh ends, before relaxing and in one cell of its face, in Rh, Sm at 1.0 Å, Rh at 2.0 Å", "Ni₃Si ends, before relaxing and in one cell of its face, in Ni₃Si, Ni₃Si at 2.0 Å", "the potential has no spin, and was given Y in place of Sm"], "other_endings": ["in the same DFT with SmRh ending in Sm, Rh at 1.0 Å, Sm at 2.0 Å, which ranks 0.98 J/m² behind: contact potential +2.58 eV and work of separation 2.52 J/m², with a bare work function of 2.58 eV for SmRh and Ni–Sm nearest across (its joined cell's furthest atom, of Ni, moved 0.37 Å)"], "bonding": "shortest distance across 2.33 Å (Si–Rh, the film's atom first); contacts within 1.17 times their covalent radii and 0.7 Å of both atoms' shortest: Si–Rh 4.8 per nm² at 2.33 Å, Ni–Rh 9.6 per nm² at 2.57 Å, Ni–Sm 14.4 per nm² at 2.85–3.20 Å", "structure": {"cell_A": [[4.905, 0.0, 0.0], [-2.452, 4.248, 0.0], [0.0, 0.0, 35.84]], "symbols": "Sm Rh Sm Rh Sm Rh Sm Rh Sm Rh Sm Rh Ni Ni Ni Si Ni Ni Ni Si Ni Ni Ni Si Ni Ni Ni Si Ni Ni Ni Si Ni Ni Ni Si", "substrate_atoms": 12, "positions_from_the_learned_potential_A": [[-0.0, 0.0, 6.89], [-0.0, 2.83, 7.9], [2.45, 1.41, 8.78], [2.45, 4.25, 9.66], [0.0, 2.83, 10.71], [2.45, 1.42, 11.62], [-2.45, 4.25, 12.64], [-0.0, 2.83, 13.59], [2.46, 1.42, 14.49], [4.9, 0.0, 15.53], [0.03, 2.84, 16.58], [2.48, 1.43, 17.14], [2.3, 1.33, 28.95], [-0.13, 1.33, 28.94], [-1.37, 3.48, 28.95], [1.08, 3.46, 28.94], [-0.15, 2.75, 26.97], [2.3, 2.75, 26.97], [3.53, 0.63, 26.97], [1.08, 0.63, 27.0], [2.31, 4.16, 25.0], [-0.15, 4.17, 25.0], [1.08, 2.04, 25.0], [3.54, 2.04, 24.99], [2.3, 1.33, 22.97], [-0.16, 1.32, 23.03], [-1.39, 3.45, 23.03], [1.09, 3.46, 23.03], [-0.1, 2.77, 21.11], [2.35, 2.8, 20.96], [3.59, 0.63, 20.96], [1.08, 0.62, 21.06], [2.18, 4.09, 18.63], [-0.28, 4.1, 19.13], [0.97, 1.96, 19.13], [3.53, 2.03, 19.12]], "relaxed_positions_A": [[-0.0, 0.0, 6.89], [-0.0, 2.83, 7.9], [2.45, 1.41, 8.78], [2.45, 4.25, 9.66], [0.0, 2.83, 10.71], [2.45, 1.42, 11.62], [-2.45, 4.26, 12.7], [0.0, 2.84, 13.67], [2.46, 1.43, 14.6], [4.91, 0.01, 15.65], [0.02, 2.84, 16.75], [2.47, 1.41, 17.3], [2.25, 1.3, 29.13], [-0.17, 1.3, 29.12], [-1.41, 3.45, 29.13], [1.03, 3.43, 29.12], [-0.2, 2.72, 27.15], [2.26, 2.72, 27.15], [3.49, 0.6, 27.15], [1.04, 0.6, 27.19], [2.26, 4.14, 25.18], [-0.19, 4.14, 25.18], [1.03, 2.01, 25.18], [3.49, 2.01, 25.17], [2.24, 1.3, 23.13], [-0.22, 1.29, 23.2], [-1.44, 3.42, 23.2], [1.04, 3.43, 23.21], [-0.15, 2.74, 21.28], [2.3, 2.77, 21.13], [3.54, 0.6, 21.13], [1.02, 0.59, 21.23], [2.12, 4.06, 18.85], [-0.33, 4.08, 19.29], [0.93, 1.92, 19.29], [3.48, 2.01, 19.3]], "largest_force_eV_per_A": 0.02}, "run_times": ["structure search with the learned potential PET-MAD and D3 (36 atoms): 129 s on 16 vCPUs (AMD EPYC).", "r²SCAN+rVV10 relaxation of a slab in our DFT code, 5 runs (12 to 36 atoms): 18 to 78 s each on 16 vCPUs (AMD EPYC, Intel Xeon).", "r²SCAN+rVV10 single point of a slab in our DFT code, 5 runs (12 to 36 atoms): 12 to 75 s each on 16 vCPUs (AMD EPYC)."]}